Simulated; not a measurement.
{"formula": "Si3N4", "space_group": "P31c", "property": "point defect", "of": {"defect": "interstitial N"}, "method": {"name": "r²SCAN supercell at one k-point, searched from several starting structures in PBEsol, corrected for its size, and set against HSE06's band edges, with the energies of the states that are stable or nearly so from a larger supercell of 168 atoms", "program": "VASP 6.6.1, with our DFT code for the band edges and the permittivity, and pydefect 0.10.1 for the correction", "known_error": "This sort of defect wasn't checked systematically, but donors' levels deeper than 0.1 eV were 0.4 eV from measured ones on average, and anion vacancies' 0.6 eV; formation energies were 0.5 eV off for Schottky and Frenkel pairs, nearly all in halides, and a like calculation of neutral oxygen vacancies was 0.8 eV off; those tests had no larger supercell."}, "notes": ["Charges from +1 to −3 were calculated, in a supercell of 84 atoms whose images lie 9.6 Å apart. There, at one mean-value k-point, away from Γ, VASP relaxed 30 defect structures with PBEsol, and then, with r²SCAN, the best at each charge that the defect held. A relaxation stops, often at its first step in the second functional, once it is predicted to gain under 4 meV more in the first or 8 meV in the second, and that gain is counted. One that runs out of steps may have up to 50 meV left. The size correction (after Kumagai and Oba) uses a static permittivity of 7.6 to 7.8 by axis.", "The remaining notes are on the crystal's structure and ground state.", "The gap in r²SCAN is typically 20 to 30% too narrow, by our tests."], "caution": "Some of these results are doubtful; see the notes after them.", "structure": {"cell": {"a": 7.752, "c": 5.62}, "sites": [["Si", "6c", 0.082, 0.5125, 0], ["Si", "6c", 0.0863, 0.8329, 0.2921], ["N", "2a", 0, 0, 0.2927], ["N", "2b", "1/3", "2/3", 0.9444], ["N", "6c", 0.0034, 0.6852, 0.0386], ["N", "6c", 0.0455, 0.3902, 0.2727]], "relaxed_in": "r²SCAN", "starting_structure": "a calculated one from the Materials Project"}, "values": {"host_band_gap_eV": 6.13, "stable_charges": null, "transition_levels": [{"charges": "+1/-1", "above_valence_band_eV": 2.38, "below_conduction_band_eV": 3.75}, {"charges": "-1/-3", "above_valence_band_eV": 3.82, "below_conduction_band_eV": 2.31}], "formation_energy_with_fermi_level_at_valence_band_top_eV": {"+1": 3.75, "0": 6.38, "-1": 8.52, "-3": 16.17}, "formation_energy_with_fermi_level_in_mid_gap_eV": 5.45, "growth_for_these_energies": {"favours_the_defect": "most", "chemical_potentials_from_elements_at_0_K_eV": {"N": -1.03}, "in_equilibrium_with": ["N₂ gas at 1000 K and 1 bar"]}, "opposite_growth": {"chemical_potentials_from_elements_at_0_K_eV": {"N": -2.24}, "in_equilibrium_with": ["elemental Si"], "adds_to_formation_energy_eV": 1.21}, "unpaired_electrons": {"+1": 2, "-1": 0, "-3": 0}, "capture_of_a_carrier": {"charge_before": 1, "captures": "electron", "zero_phonon_line_eV": 3.51, "relaxation_energy_eV": 0.8, "mean_phonon_energy_meV": 83, "huang_rhys_factor": 9.7, "classical_barrier_to_nonradiative_capture_eV": 2.29, "emission_peak_if_radiative_eV": 2.71, "emission_width_at_300_K_eV": 0.63}}, "ground_state": {"method": "r²SCAN", "program": "our DFT code", "energy_above_hull_meV_per_atom": 0, "magnetic_order": "none"}, "notes_on_the_results": {"notes": ["Aligned by the mean electrostatic potential, HSE06's valence-band top lies 0.70 eV below r²SCAN's, and its conduction-band bottom 0.10 eV above r²SCAN's, whose gap is 5.33 eV with the supercell's settings. Unless it is said below, a deep level stays put while those edges move, so its depth changes by that edge's shift.", "With r²SCAN, VASP also relaxed the states that are stable or nearly so in a larger supercell, of 168 atoms whose images lie 13.4 Å apart, and corrected them likewise. That changed their energies by +0.01 eV at +1, +0.01 eV at 0, −0.01 eV at −1, +0.01 eV at −2, +0.01 eV at −2 with the hole trapped and −0.02 eV at −3. The results include those changes, while the structures, the relaxation that follows a capture and any other state's energy are the first cell's. Counting from the valence-band top, the first cell alone gave (+1/−1) at 2.39 eV; (−1/−3) at 3.83 eV.", "The level (+1/−1) takes more than one electron at once (negative U), and there the charge 0 lies 0.24 eV higher. The level (−1/−3) takes more than one electron at once (negative U), and there the charge −2 lies 0.23 eV higher with its hole self-trapped (and its self-interaction taken out).", "At a charge of −3, it has 4 Si at 1.76 to 1.80 Å. At a charge of −1, it has 1 N at 1.66 Å and 2 Si at 1.78 to 1.84 Å. At a charge of +1, with two unpaired electrons and 82% of the atoms' spin on one N, it has 1 N at 1.40 Å.", "From its element at 0 K, whatever else that would form, it costs 1.03 eV less.", "At a charge of +1 the defect can capture an electron from the conduction-band bottom, which frees 3.51 eV. The atoms then move, by 1.3 amu^½ Å in mass-weighted distance, and give 0.80 eV to phonons, so the emission peaks at 2.71 eV. Of that relaxation, 0.24 eV is the correction for the cell's size, mostly for the ions' polarisation beyond it. The motion and its forces are only those within the cell. By the forces that set off that motion, the phonons' mean energy is 83 meV, and so the Huang–Rhys factor is 9.7. That makes the band 0.61 eV wide at half its height in the cold, and 0.63 eV at 300 K. The two states' parabolas cross 2.3 eV up, which is the classical barrier to capture without light. Any error in HSE06's gap passes into these energies. This capture is at the level (+1/0), 2.63 eV above the valence-band top and 3.51 eV below the conduction-band bottom. That isn't among the levels above, since the state at a charge of 0 misses being stable by 0.24 eV where it comes nearest. In that state, with one unpaired electron and 86% of the atoms' spin on one N, it has 1 N at 1.50 Å. Stiff modes rule the phonons' mean energy, so the Huang–Rhys factor is a lower bound. The electron is taken from its band's edge, though by this method it first traps itself in this crystal, by 0.36 eV, which would lower the zero-phonon line by as much. In our tests in GaN, this method's emission peaks were 0.15 to 0.9 eV too low.", "A separate search, for the crystal's doping limits, found this defect lower in the first supercell, with a formation energy at the valence-band top of 3.24 eV at a charge of +3 and 3.44 eV at +2. So which charges are stable isn't settled, nor is any level or energy that this undercuts.", "These numbers aren't settled, and are only for information. The charges that came out stable are +1, −1 and −3.", "With the Fermi level at the valence-band top, the formation energy is 12.58 eV at a charge of −2. By these runs that charge is never stable.", "N₂ is taken as no richer than at 1000 K and 1 bar, and all else is at 0 K. With the Fermi level less than 0.75 eV below the conduction-band bottom its energy is below zero, so it would form until it had pushed the Fermi level back.", "The size correction reaches 1.9 eV in the first supercell, so the energy at a charge of −3 is less sure. Each charge's spin was chosen in PBEsol, at a k-point that splits degenerate levels, so a higher one may be the true one. Only its likeliest places were calculated, so a lower one may have been missed. Only the nearest neighbours are listed, so longer bonds may be left out. HSE06 often makes so wide a gap too narrow, by a few tenths of an eV or, in the widest, by over 2 eV, so levels may lie further from one edge or both than is given, and one just inside the true gap may be missed. The edges' error also passes into the formation energies of charged states, and of those with a shallow or localised carrier.", "Another form of this crystal is 3 meV per atom lower, so this one may be unstable to a distortion that this supercell can't hold."]}, "run_times": {"this_property": ["Our DFT code, r²SCAN single point (28 atoms, 36 k-points): 8 s on 4 vCPUs (AMD EPYC).", "Our DFT code, HSE06 single point with band energies (28 atoms, 24 k-points, bands at 1 k-point): 51 s on 16 vCPUs (AMD EPYC).", "Our DFT code, r²SCAN single point with band energies (28 atoms, 80 k-points, bands at 4 k-points): 10 s on 4 vCPUs (AMD EPYC).", "Our DFT code, r²SCAN DFPT Γ-point phonons, permittivity and Born charges with their ground state (28 atoms, 36 k-points, 36-point k-mesh for the density and further k-points of its own for the field's response): 52 s on 16 vCPUs (AMD EPYC).", "pydefect, finite-size charge corrections, 44 runs: 2 to 3 s each on 4 vCPUs, summing to 97 s.", "Its runs, timed or not, include those on the perfect crystal, and any on an element, but not those behind its hull of competing phases."]}}